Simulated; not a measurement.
{"formula": "Cs2Cd3Cl8", "space_group": "C2/m", "property": "orbital make-up of the electronic states", "method": {"name": "r²SCAN+rVV10, with Löwdin's projections of the states", "program": "our DFT code", "known_error": "In our tests on 61 crystals, our DFT code and VASP agreed within 0.05 eV on a centre and 1 point on a share nine times in ten, but another choice of orbitals often changes a share by 10 to 60% of itself, and typically moves a centre by 0.1 eV, or by 0.3 for an early metal's d and 0.7 for a metal's p."}, "notes": ["Our DFT code projects the states on free atoms' orbitals, made orthogonal by Löwdin's method, and our own script averages over energy, so counts and shares are approximate.", "A shell's centre is the mean energy of the middle 80% of its filled states, over all its element's atoms, and its marks are the means around their 10% and 90% points. Its count includes its share of the bonds, so a formally empty shell has one too.", "In our tests against measurement (in arXiv:1505.05245 and arXiv:2007.11150), r²SCAN put the d states of Zn and Cd 1.6 to 3.2 eV too high.", "Energies are from the valence-band top, and states are counted down to −17 eV. A shell may have gaps between its marks, so its centre is a mean and needn't be a level. Weight in a distant band can pull a mark far out, and the centre too.", "The shares of the highest filled and the lowest empty state are means over any states that are degenerate with them. Those within 0.3 eV can differ, since a flatter band nearby can outweigh that state.", "The empty d shell of Cs isn't projected on, so the other atoms' shares take in part of that weight.", "These states are calculated without spin–orbit coupling, which would split Cs 5p.", "The remaining notes are on the crystal's structure and ground state.", "The gap of a halide in r²SCAN+rVV10 is typically 25 to 35% too narrow, by our tests."], "caution": "Some of these results are doubtful; see the notes after them.", "values": {"filled_shells": {"Cs 5p": {"electrons_per_atom": 6.0, "centre_eV": -6.03, "lower_mark_eV": -6.3, "upper_mark_eV": -5.7}, "Cd 4d": {"electrons_per_atom": 10.0, "centre_eV": -6.32, "lower_mark_eV": -6.6, "upper_mark_eV": -5.8}, "Cl 3p": {"electrons_per_atom": 5.7, "centre_eV": -1.15, "lower_mark_eV": -3.0, "upper_mark_eV": -0.3}}, "shares_within_0.3_eV_of_the_valence_band_top_percent": {"Cl 3p": 94, "Cd 4d": 5, "the rest": 1}, "shares_within_0.3_eV_of_the_conduction_band_bottom_percent": {"Cl 3p": 11, "the rest": 89}, "shares_of_the_highest_filled_state_percent": {"Cl 3p": 93, "Cd 4d": 7}, "shares_of_the_lowest_empty_state_percent": {"Cl 3p": 8, "the rest": 92}}, "structure": {"cell": {"a": 16.414, "b": 7.823, "c": 6.803, "beta": 107.02}, "sites": [["Cs", "4i", 0.2629, 0, 0.8281], ["Cd", "2a", 0, 0, 0], ["Cd", "4h", 0, 0.2591, 0.5], ["Cl", "4i", 0.0927, 0, 0.3973], ["Cl", "4i", 0.396, 0, 0.5382], ["Cl", "8j", 0.0895, 0.2325, 0.8849]], "relaxed_in": "r²SCAN+rVV10", "starting_structure": "a calculated one from the Alexandria database"}, "ground_state": {"method": "r²SCAN+rVV10", "program": "our DFT code", "energy_above_hull_meV_per_atom": 50, "magnetic_order": "none"}, "notes_on_the_results": {"notes": ["The highest energy at which Cs 5p holds most of the states is −5.81 eV, and the next band begins 2.45 eV above that.", "The rest of the states lies in shells that aren't named, such as most elements' outer s, or in no orbital, as between the atoms. At the conduction-band bottom it is so large that the named shells are a poor description. Most metals' empty p shells aren't projected on, so their neighbours' counts and shares take in part of that weight."]}, "run_times": {"this_property": ["Our DFT code, r²SCAN+rVV10 single point with density of states (13 atoms, 4×4×4 k-mesh, 576-point k-mesh for the density of states): 66 s on 16 vCPUs (Intel Xeon)."]}}